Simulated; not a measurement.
{"formula": "SbAs3Se6", "space_group": "P2_1/m", "property": "electric field gradients and quadrupole couplings", "method": {"name": "r²SCAN+rVV10", "program": "dft", "known_error": "In our tests on 74 crystals, 83 quadrupole couplings of various elements lay typically 10% from the measured ones, and within 25% four times in five, though small ones can be far off."}, "notes": ["The gradients are for atoms at rest. Vzz is the tensor's principal value of largest size. A coupling is the size of eQVzz/h, for the isotope's tabulated quadrupole moment Q (Stone, IAEA, INDC(NDS)-0833, 2021). A site's number counts its element's sites in the structure's order.", "Spin–orbit coupling is left out, which can move the gradients at and beside Sb. In our tests it moved some heavy elements' by next to nothing, and Bi's in Bi₂Se₃ by over half.", "The remaining notes are on the crystal's structure and ground state.", "Without spin–orbit coupling, a narrow gap in r²SCAN+rVV10 of a compound of Sb, Te, Hg or Tl can be too wide as well as too narrow."], "structure": {"cell": {"a": 11.642, "b": 3.809, "c": 12.126, "beta": 107.32}, "sites": [["Sb", "2e", 0.1679, 0.25, 0.4781], ["As", "2e", 0.3645, 0.25, 0.947], ["As", "2e", 0.5882, 0.25, 0.6299], ["As", "2e", 0.9143, 0.25, 0.1488], ["Se", "2e", 0.14, 0.25, 0.9928], ["Se", "2e", 0.2532, 0.25, 0.2959], ["Se", "2e", 0.5602, 0.25, 0.8944], ["Se", "2e", 0.6041, 0.25, 0.437], ["Se", "2e", 0.7385, 0.25, 0.2149], ["Se", "2e", 0.984, 0.25, 0.6312]], "relaxed_in": "r²SCAN+rVV10", "starting_structure": "a calculated one from the Alexandria database"}, "values": {"sites": {"Sb": {"Vzz_1e21_V_per_m2": -13.5, "asymmetry": 0.53, "isotope": "121Sb", "quadrupole_coupling_size_MHz": 177, "highest_NQR_line_MHz": 50.6}, "As1": {"Vzz_1e21_V_per_m2": -2.45, "asymmetry": 0.69, "Vzz_axis": "at 21° to its shortest bond (to Se)", "isotope": "75As", "quadrupole_coupling_size_MHz": 18.4, "highest_NQR_line_MHz": 9.92}, "As2": {"Vzz_1e21_V_per_m2": -10.3, "asymmetry": 0.03, "Vzz_axis": "at 16° to its shortest bond (to Se)", "isotope": "75As", "quadrupole_coupling_size_MHz": 77.2, "highest_NQR_line_MHz": 38.6}, "As3": {"Vzz_1e21_V_per_m2": -14.1, "asymmetry": 0.05, "Vzz_axis": "at 44° to its shortest bond (to Se)", "isotope": "75As", "quadrupole_coupling_size_MHz": 106, "highest_NQR_line_MHz": 53.0}, "Se1": {"Vzz_1e21_V_per_m2": -28.1, "asymmetry": 0.7}, "Se2": {"Vzz_1e21_V_per_m2": -9.19, "asymmetry": 0.08}, "Se3": {"Vzz_1e21_V_per_m2": 6.2, "asymmetry": 0.12}, "Se4": {"Vzz_1e21_V_per_m2": 22.7, "asymmetry": 0.73}, "Se5": {"Vzz_1e21_V_per_m2": 23.2, "asymmetry": 0.18}, "Se6": {"Vzz_1e21_V_per_m2": -27.2, "asymmetry": 0.01}}}, "ground_state": {"method": "r²SCAN+rVV10", "program": "dft", "energy_above_hull_meV_per_atom": 27, "magnetic_order": "none"}, "notes_on_the_results": {"notes": ["By Löwdin's projections, As1's p orbital along the axis of Vzz holds 0.91 electrons, and the two across it 0.89 each on average; As2's p orbital along the axis of Vzz holds 0.96 electrons, and the two across it 0.89 each on average; As3's p orbital along the axis of Vzz holds 1.08 electrons, and the two across it 0.87 each on average. These counts move charge from anions to cations, so they compare only between sites with like neighbours, and to about 0.03 electron. In our tests such counts followed large changes of a gradient, but not always those of about 10%."]}, "run_times": {"this_property": ["r²SCAN+rVV10 single point with electric field gradients (20 atoms, 72 k-points): 17 s on 16 vCPUs (AMD EPYC).", "r²SCAN+rVV10 single point (20 atoms, 72 k-points): 25 s on 16 vCPUs (AMD EPYC).", "Together these used 11 vCPU-minutes."]}}